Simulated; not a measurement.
{"formula": "AgCuInGaTe4", "space_group": "I-4", "property": "point defect", "of": {"defect": "Sn on In's site"}, "method": {"name": "HSE06 supercell at one k-point, with the atoms held where r²SCAN+rVV10 left them after a search in PBEsol, and corrected for its size", "program": "VASP 6.6.1, with our DFT code for the band gap and the permittivities, and pydefect 0.10.1 for the correction", "known_error": "Twenty donors' levels were 0.13 eV from measured ones on average, but the eight deeper than 0.1 eV were 0.3 off and the worst 1.2."}, "notes": ["Charges from +1 to −1 were calculated, in a supercell of 48 atoms whose images lie 11.6 Å apart. There, at one mean-value k-point, away from Γ, VASP relaxed eleven defect structures with PBEsol, and then, with r²SCAN+rVV10, the best at each charge that the defect held. A relaxation stops, often at its first step in the second functional, once it is predicted to gain under 4 meV more in the first or 8 meV in the second, and that gain is counted. One that runs out of steps may have up to 50 meV left. The size correction (after Kumagai and Oba) uses a static permittivity of 12.8 to 13.4 by axis.", "Only the nearest neighbours are listed, so longer bonds may be left out.", "The remaining notes are on the crystal's structure and ground state.", "r²SCAN+rVV10 puts Cu's and Ag's filled d levels too high, so such a compound's gap is typically 0.6 to 1.1 eV too narrow, and can close.", "With spin–orbit coupling a gap in r²SCAN+rVV10 is usually too narrow, so it needn't be nearer the real one than the gap without."], "caution": "Some of these results are doubtful; see the notes after them.", "structure": {"cell": {"a": 6.256, "c": 12.25}, "sites": [["Ag", "2a", 0, 0, 0], ["Cu", "2c", 0, 0.5, 0.25], ["In", "2d", 0, 0.5, 0.75], ["Ga", "2b", 0, 0, 0.5], ["Te", "8g", 0.2241, 0.2581, 0.3744]], "relaxed_in": "r²SCAN+rVV10", "starting_structure": "a calculated one from the Materials Project"}, "values": {"host_band_gap_eV": 1.1, "stable_charges": [1, 0, -1], "transition_levels": [{"charges": "+1/0", "above_valence_band_eV": 0.74, "below_conduction_band_eV": 0.36}, {"charges": "0/-1", "above_valence_band_eV": 1.04, "below_conduction_band_eV": 0.07}]}, "ground_state": {"method": "r²SCAN+rVV10", "program": "our DFT code", "energy_above_hull_meV_per_atom": 5, "magnetic_order": "none"}, "notes_on_the_results": {"notes": ["VASP then ran HSE06 on three of the defect's structures and on the perfect cell, with the atoms held. Those are the states that were stable in r²SCAN or might become so, and the hybrid hasn't tested any other charge. The valence-band top is the perfect cell's highest level, moved by r²SCAN's step from its k-point to the true top, and the gap of 1.1 eV is HSE06's by our DFT code. These values leave out spin–orbit coupling, which narrows the ground state's gap by 0.18 eV.", "As the Fermi level rises through the gap, the defect's charge goes from +1 to 0, then −1. (+1/0) lies 0.74 eV above the valence-band top and 0.36 eV below the conduction-band bottom. (0/−1) lies 1.04 eV above the valence-band top and 0.07 eV below the conduction-band bottom.", "Counting from the valence-band top, the study from r²SCAN+rVV10's energies, in the same gap, has (+1/0) at 0.68 eV; (0/−1) at 1.01 eV.", "At a charge of +1, it has 4 Te at 2.82 Å, where In had 4 Te at 2.81 Å. At a charge of 0, with one unpaired electron and 79% of the atoms' spin on one Sn and four Te, it has 4 Te at 2.91 Å, where In had 4 Te at 2.81 Å. At a charge of −1, it has 4 Te at 3.00 to 3.08 Å, where In had 4 Te at 2.81 Å, and lies 0.3 Å off the site.", "Not every starting structure settled in the search for a distortion that traps an electron at a charge of +1, so a lower state at a charge of 0 may have been missed.", "The level (0/−1) lies so near the conduction-band bottom that the charge −1 may not be stable."]}, "run_times": {"this_property": ["Our DFT code, r²SCAN single point, 2 runs (8 atoms): 13 s (36 k-points) and 27 s (144 k-points) on 4 vCPUs (Intel Xeon Platinum 8488C).", "Our DFT code, r²SCAN single point with band energies, 3 runs (8 atoms): from 14 s (5×5×5 k-mesh, bands at 3 k-points) to 46 s (75 k-points, bands at 4 k-points) on 4 vCPUs, summing to 1.7 min.", "Our DFT code, HSE06 single point with band energies (8 atoms, 75 k-points, bands at 1 k-point): 69 s on 16 vCPUs (Intel Xeon).", "Our DFT code, r²SCAN DFPT Γ-point phonons, permittivity and Born charges with their ground state (8 atoms, 144 k-points, further k-points of its own for the field's response): 2.8 min on 16 vCPUs (Intel Xeon).", "pydefect, finite-size charge corrections, 12 runs: 2 to 4 s each on 4 vCPUs, summing to 35 s.", "Its runs, timed or not, include those on the perfect crystal, and the semilocal search for the defect's structures."]}}